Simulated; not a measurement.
{"subject": "Segregation of Ru in place of Si to the (011) twin boundary of TiSi2 (C54)", "series": ["Guests in place of Si at the (011) twin boundary of TiSi2 (C54), in which the guest changes", "Ru in place of Si at the grain boundaries of TiSi2 (C54), in which the boundary changes"], "method": "Plane-wave PAW r²SCAN, at a cutoff of 450 eV, with no spin–orbit coupling, zero-point energy or entropy. The periodic cell has 192 sites and one guest for every 1.13 nm² of the boundary, 11.2 Å from its images. Its size is fixed, and its second boundary, whose atoms are held, is 12.0 Å away. The learned potential PET-MAD proposed forms at the boundary from 24 starts. r²SCAN relaxed 2 of those forms, mostly the likeliest to be lowest. The perfect crystal, in a cell of 96 sites, was searched likewise. Throughout, the perfect crystal included, the guest replaces one Si atom. It may prefer another sort of site, which isn't compared here. A guest beside a vacancy wasn't tried, and a large one may lie lower there. Relaxations ran to 0.015 eV/Å, looser than the program's default, on 4 k-points with a Gaussian smearing of 0.25 eV. Each energy is a single point on 22 k-points, at a smearing of 0.15 eV, with a search for lower electronic states, extrapolated to no smearing. In those the program solves a few k-points and interpolates to the rest, which isn't its default, and the search's trials take a coarser mesh. The other cells' meshes are about as dense. The other methods are such single points on r²SCAN's lowest structures, scaled to their own volume of TiSi2: PBEsol (360 eV, lengths × 0.996) and RPBE (360 eV, lengths × 1.0114). Neighbours are an element's atoms up to 1.25 times as far as its nearest. A segregation energy is a form's energy less that of the guest's lowest form in the perfect crystal, so a negative one means that the boundary binds it. Whether the guest would dissolve or precipitate isn't tested.", "known_errors": "In our tests on 6 cases in conducting compounds, twice the area moved the lowest segregation energy by 0.03 eV on average (3% of the mean size, and at most 0.05 eV), and the change in the work of separation by 0.02 eV on average (2% of the mean size, and at most 0.03 eV). Harder searches on other potentials found a form over 0.05 eV lower, in the bulk or at the boundary, in 1 of 20 random cases, and on the faces in 1 of 20. The wider cells were of NiAl, RuAl and TiN, the searches were in those, ZrN and TaN, and neither had a silicide or an antisite.", "lab_check": "Too few measurements could be compared to pass or fail our segregation energies in conducting compounds. Against the only one, a loosely measured free energy in NiAl, r²SCAN bound the guest too strongly, by 438% of the measured size.", "clean_boundary": {"method": "r²SCAN", "crystal": "C54", "disorientation_deg": 88.03, "energy_J_m2": 0.273, "excess_volume_A": 0.12, "work_of_separation_J_m2": 3.71, "roomiest_hole_radius_A": 2.19, "roomiest_hole_radius_in_the_bulk_A": 1.74, "repeat_in_coincidence_cells": 1, "found_by": "A search of 1,394 trials on interatomic potentials, ranked by the learned PET-MAD, varied the grains' slide, the boundary's number of atoms and its repeat, at the crystal's composition. r²SCAN relaxed the lowest candidates, and this is the lowest of those that ended soundly, or the simplest that ties with it."}, "in_the_perfect_crystal": [{"form": "in place of Si", "r²SCAN": {"site_without_the_guest": {"neighbours": "5 Si at a mean 2.66 Å and 5 Ti at a mean 2.67 Å", "Voronoi_volume_A3": 13.9}, "guest_to_neighbours_A": {"Ti": [2.54, 2.55, 2.55, 2.87, 2.88], "Si": [2.55, 2.55, 2.63, 2.63, 2.79, 2.99, 2.99]}, "guest_Voronoi_volume_A3": 13.6, "largest_move_of_the_host_A": 0.17, "guest_Bader_charge_e": -0.93}}], "at_the_boundary": [{"form": "in place of Si, 1.1 Å from the plane", "such_places_per_nm2": 14.13, "r²SCAN": {"site_without_the_guest": {"neighbours": "4 Si at a mean 2.55 Å and 5 Ti at a mean 2.67 Å", "Voronoi_volume_A3": 14.1}, "guest_to_neighbours_A": {"Si": [2.38, 2.47, 2.56, 2.63, 2.85], "Ti": [2.53, 2.56, 2.66, 2.88, 2.89]}, "guest_Voronoi_volume_A3": 13.9, "largest_move_of_the_host_A": 0.11, "guest_Bader_charge_e": -1.01, "segregation_energy_eV": -0.61}}, {"form": "in place of Si, 2.0 Å from the plane", "such_places_per_nm2": 14.13, "r²SCAN": {"site_without_the_guest": {"neighbours": "5 Si at a mean 2.63 Å and 5 Ti at a mean 2.69 Å", "Voronoi_volume_A3": 14.1}, "guest_to_neighbours_A": {"Si": [2.45, 2.56, 2.57, 2.6, 2.71], "Ti": [2.6, 2.6, 2.63, 2.8, 2.83]}, "guest_Voronoi_volume_A3": 13.7, "largest_move_of_the_host_A": 0.12, "guest_Bader_charge_e": -1.01, "segregation_energy_eV": -0.35}}], "lowest_form": {"segregation_energy_eV": {"r²SCAN": -0.61, "PBEsol": -0.58, "RPBE": -0.57}, "agreement": "The methods agree on the sign. In r²SCAN, PBEsol and RPBE the boundary binds the guest. They span 0.04 eV, or 7% of the largest."}, "cohesion": {"method": "The cell is parted at the weakest cut that was found for the clean boundary (others may be as weak) by 13 Å of vacuum, with a dipole correction, and relaxed. The change in the work of separation is the guest's energy on the faces less that in its lowest form at the boundary (Rice and Wang's measure), so a positive one strengthens it and a negative one embrittles it. This is ideal brittle parting, with no plasticity, and it matters only as far as the guest gathers there. r²SCAN relaxed 4 of the potential's forms on the faces.", "lab_check": "Too few measurements could be compared to pass or fail our changes to cohesion in conducting compounds. r²SCAN had the right sign for 0 of 2 guests that mechanical tests find to strengthen NiAl's boundaries, or for 2 of 2 with the guest left where the cut finds it. No other compound was checked.", "doubts": ["Some of these results are doubtful; see the notes after them."], "with_the_guest_in_its_lowest_form_on_or_just_under_either_face": {"form": "in place of Si, 0.2 Å beneath the outermost plane of a face", "r²SCAN": {"site_without_the_guest": {"neighbours": "3 Si at a mean 2.42 Å and 3 Ti at a mean 2.80 Å"}, "guest_off_that_site_A": 0.64, "guest_to_neighbours_A": {"Si": [2.3, 2.4, 2.42], "Ti": [2.47, 2.66, 3.02]}, "largest_move_of_the_host_A": 0.61, "guest_Bader_charge_e": -1.11, "change_in_work_function_eV": 0.01, "segregation_energy_eV": -1.61}, "change_in_work_of_separation_eV_per_guest": {"r²SCAN": -1.0, "PBEsol": -0.93, "RPBE": -0.92}, "at_this_coverage": {"r²SCAN": {"J_m2": -0.14, "percent_of_the_clean_work": -3.8}}, "agreement": "The methods agree on the sign. In r²SCAN, PBEsol and RPBE it lowers the work of separation of the boundary. They span 0.08 eV, or 8% of the largest."}, "with_the_guest_left_where_that_cut_finds_it": "the same form", "notes_on_the_results": {"doubts": ["Relaxed again without the guest, the host of the lowest form on the faces ends in another form, 0.19 eV below the clean parted cell in r²SCAN. The guest's energies there count from that host. If it takes that form only once the guest has gone, they're too high by as much."]}}, "structure": {"about": "The lowest form at the boundary, relaxed in r²SCAN, in Å, from the guest outwards. The boundary is normal to z.", "cell": [[9.558, 5.923, 0.0], [-9.558, 5.923, 0.0], [0.0, 0.0, 23.911]], "atoms": "Ru 0.00 0.00 0.00; Si -0.02 0.12 2.38; Si 1.08 2.12 -0.67; Ti -1.32 1.24 -1.76; Ti -0.07 -1.85 -1.77; Si 2.31 -0.88 -0.67; Si -2.40 -0.86 -0.66; Ti 1.09 -2.01 1.37; Si 1.09 0.27 -2.62; Ti 2.33 1.05 1.31; Ti -2.37 1.02 1.29; Si -1.25 -2.87 0.17; Si -1.24 3.06 0.15; Si -1.29 -2.88 2.48; Si -1.29 -0.77 -3.74; Si 1.13 -3.85 -0.68; Ti 3.50 1.17 -1.73; Si 1.13 2.11 3.32; Si -1.27 3.07 2.46; Si 2.32 -0.86 3.32; Si -2.44 -0.87 3.30; Si -3.65 2.11 -0.69; Si -0.07 2.22 -3.73; Ti 1.10 4.01 1.32; Ti -3.69 -1.94 1.31; Si 2.33 -2.70 -2.66; Ti -0.07 4.16 -1.73; Si -3.65 0.24 -2.67; Si 3.50 -2.87 0.17; Si -2.49 -2.70 -2.66; Si 3.49 3.05 0.15; Ti -1.26 1.17 4.32; Ti -0.04 -1.78 4.33; Si 4.70 0.10 0.16; Si 2.29 3.21 -2.66; Si -4.82 0.10 0.15; Si -2.48 3.25 -2.69; Ti 1.12 -1.68 -4.66; Si 3.51 -2.87 2.48; Si 3.52 -0.77 -3.73; Ti -1.28 -4.74 -1.72; Si 1.13 -3.85 3.34; Si 3.51 3.06 2.46; Si -0.07 -3.75 -3.74; Ti 4.71 -1.78 -1.71; Si 4.72 0.09 2.47; Ti 2.31 1.28 -4.65; Si -3.65 2.09 3.30; Si 1.14 0.24 5.29; Si -4.83 0.09 2.46; Ti -4.84 -1.79 -1.71; Ti -2.47 1.29 -4.67; Si -0.07 0.36 -5.62; Ti 3.51 1.17 4.35; Si -0.07 -5.82 0.16; Ti -0.05 4.14 4.34; Ti -3.66 -1.69 -4.67; Si 5.89 2.09 -0.68; Ti 5.87 -1.92 1.31; Si -0.06 -5.83 2.47; Si -1.27 -2.61 -5.63; Si 4.71 2.19 -3.71; Si 2.32 -2.72 5.29; Ti -6.05 1.17 -1.72; Ti 1.13 4.24 -4.68; Si -3.63 0.24 5.28; Si -2.46 -2.72 5.29; Si 5.91 0.25 -2.67; Si -1.26 -0.77 6.33; Si -4.85 2.20 -3.72; Ti -1.27 -4.76 4.35; Si 2.32 3.20 5.29; Si -2.46 3.20 5.29; Ti 4.73 -1.78 4.34; Si -1.27 3.32 -5.64; Si -0.06 2.19 6.33; Ti -4.83 -1.79 4.34; Si 5.90 2.09 3.31; Si 2.31 -0.66 -6.66; Si 3.51 -2.60 -5.62; Si -2.47 -0.65 -6.67; Si -6.05 -0.77 -3.71; Si 1.14 2.30 -6.67; Si 7.11 -0.86 -0.68; Si 3.52 -0.77 6.34; Si -7.24 -0.86 -0.68; Ti 7.13 1.03 1.31; Si 4.71 0.36 -5.63; Si -0.06 -3.73 6.33; Ti -7.19 1.03 1.33; Si 3.51 3.31 -5.62; Si -4.85 0.36 -5.62; Ti -6.04 1.17 4.34; Ti 1.13 -1.69 7.29; Si 1.13 -3.62 -6.67; Ti 5.90 -1.68 -4.68; Ti 2.33 1.27 7.29; Ti -0.05 -1.59 -7.62; Ti -2.45 1.27 7.28; Ti -1.28 1.37 -7.62; Si 7.11 -0.87 3.31; Si -0.06 -5.57 -5.64; Si 5.92 0.24 5.30; Si -3.65 2.30 -6.68; Si -7.22 -0.87 3.32; Si 4.72 2.19 6.34; Si -0.06 0.35 8.24; Si -4.84 2.19 6.34; Ti -3.64 -1.69 7.29; Si -3.65 -3.62 -6.68; Ti 3.50 1.37 -7.62; Ti 1.13 4.23 7.29; Ti 7.09 1.28 -4.68; Ti -7.24 1.28 -4.68; Si -1.26 -2.61 8.24; Si 1.12 0.45 -8.66; Ti -0.05 4.33 -7.62; Si -6.04 -0.77 6.33; Si -8.42 0.25 -2.68; Si -1.26 3.31 8.24; Ti -1.28 -4.55 -7.63; Ti 4.72 -1.59 -7.62; Si 8.29 -0.75 -3.73; Ti -4.83 -1.59 -7.62; Si 2.33 -2.51 -8.66; Si 3.52 -2.61 8.24; Si -2.45 -2.51 -8.66; Si -3.66 0.45 -8.66; Si 4.72 0.35 8.24; Ti 5.91 -1.69 7.29; Si 3.52 3.31 8.24; Si -4.84 0.35 8.24; Si 2.33 3.41 -8.66; Si 2.32 -0.66 9.28; Si -1.27 -0.51 -9.49; Si -2.45 3.41 -8.66; Si -2.46 -0.66 9.28; Si 1.14 2.30 9.28; Si 7.09 -0.65 -6.67; Si -0.05 2.45 -9.49; Ti -6.06 1.37 -7.62; Si -7.24 -0.66 -6.67; Si -8.42 0.24 5.30; Si -0.06 -5.57 8.24; Si 1.14 -3.62 9.28; Si -0.05 -3.48 -9.49; Si 3.50 -0.51 -9.49; Si -3.64 2.30 9.28; Ti 7.11 1.27 7.29; Ti -7.23 1.27 7.29; Ti -0.05 -1.59 10.24; Ti -1.27 1.37 10.24; Si 8.29 -0.77 6.34; Si 5.90 0.45 -8.66; Si -3.64 -3.62 9.28; Ti 1.09 -1.45 -10.65; Si 4.73 2.45 -9.49; Ti 3.51 1.37 10.24; Si -4.83 2.45 -9.49; Ti 2.36 1.51 -10.65; Ti -2.42 1.51 -10.65; Ti -0.05 4.33 10.23; Si -6.05 -0.51 -9.49; Ti -1.27 -4.55 10.24; Si 1.12 0.45 11.27; Ti -3.69 -1.45 -10.65; Ti 4.73 -1.59 10.24; Ti -4.83 -1.59 10.24; Ti 1.09 4.47 -10.65; Si 7.10 -0.66 9.29; Ti 2.36 -4.41 -10.65; Ti -2.42 -4.41 -10.65; Si 2.33 -2.51 11.27; Si -7.24 -0.66 9.29; Si -2.45 -2.51 11.27; Si -3.66 0.45 11.27; Si -1.27 -0.51 -11.80; Ti -6.05 1.37 10.24; Si 2.33 3.41 11.27; Si -2.45 3.41 11.27; Si -0.05 2.45 -11.80; Si -8.44 0.45 -8.66; Ti 5.87 -1.45 -10.65; Si -0.05 -3.48 -11.80; Si 3.50 -0.51 -11.80; Si 8.28 -0.51 -9.49; Si 5.90 0.45 11.27; Si 4.73 2.45 -11.80; Si -4.83 2.45 -11.80; Si -6.05 -0.51 -11.80; Si -8.44 0.45 11.27; Si 8.28 -0.51 -11.80"}, "run_times": ["relaxations with the learned potential PET-MAD, which propose the guest's sites, 3 runs (96 to 192 atoms): 95 to 265 s each on 16 vCPUs (AMD EPYC).", "r²SCAN relaxation, 6 runs (96 to 192 atoms): 79 to 442 s each on 8 vCPUs (AMD EPYC).", "r²SCAN single point, with a search for lower electronic states, in the DFT code, 2 runs (96 atoms): 330 to 475 s each on 8 vCPUs (AMD EPYC, Intel Xeon).", "PBEsol stresses of the perfect crystal, for its lattice, in the DFT code (6 atoms): 76 s on 16 vCPUs (AMD EPYC).", "PBEsol single point, with a search for lower electronic states, in the DFT code, 2 runs (96 atoms): 216 to 245 s each on 8 vCPUs (AMD EPYC).", "RPBE stresses of the perfect crystal, for its lattice, in the DFT code (6 atoms): 59 s on 16 vCPUs (AMD EPYC).", "RPBE single point, with a search for lower electronic states, in the DFT code, 2 runs (96 atoms): 179 to 201 s each on 8 vCPUs (AMD EPYC).", "r²SCAN single point, with a search for lower electronic states, in the DFT code, 4 runs (192 atoms): 39 to 84 s each on one H200.", "PBEsol single point, with a search for lower electronic states, in the DFT code, 3 runs (192 atoms): 23 to 26 s each on one H200.", "RPBE single point, with a search for lower electronic states, in the DFT code, 3 runs (192 atoms): 20 to 27 s each on one H200.", "r²SCAN relaxation, 6 runs (192 atoms): 16 to 41 s each on one H100.", "r²SCAN relaxation, 3 runs (192 atoms): 19 to 20 s each on one H200.", "r²SCAN single point, with a search for lower electronic states, in the DFT code, 2 runs (192 atoms): 63 to 71 s each on one H100.", "PBEsol single point, with a search for lower electronic states, in the DFT code, 2 runs (192 atoms): 27 to 37 s each on one H100.", "RPBE single point, with a search for lower electronic states, in the DFT code, 2 runs (192 atoms): 30 to 34 s each on one H100."]}